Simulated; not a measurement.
{"formula": "Ag14Sn2Te9", "space_group": "P-1", "property": "Mössbauer parameters", "of": {"nucleus": "119Sn"}, "method": {"name": "r²SCAN+rVV10", "program": "dft", "known_error": "In our tests its isomer shifts missed 27 measured ones by 0.12 mm/s on average, and its splittings were typically a quarter off, and too large for tin(II)."}, "notes": ["The parameters are for atoms at rest. Velocities are for the γ ray of 23.87 keV. The splitting has the sign of eQVzz, for the excited level's tabulated quadrupole moment Q of −132 mb (Stone, IAEA, INDC(NDS)-0833, 2021).", "The isomer shift is against CaSnO₃ or SnO₂, from the density at the nucleus by a straight line that is fitted to the measured shifts of 27 sites. How well it ranks similar crystals hasn't been tested.", "Spin–orbit coupling is left out, which can move the gradients at and beside Sn and Te. In our tests it moved some heavy elements' by next to nothing, and Bi's in Bi₂Se₃ by over half.", "The remaining notes are on the crystal's structure and ground state.", "r²SCAN+rVV10 puts Cu's and Ag's filled d levels too high, so such a compound's gap is typically 0.6 to 1.1 eV too narrow, and can close."], "caution": "The crystal's structure or ground state is in some doubt; see the notes after the results.", "structure": {"cell": {"a": 7.571, "b": 8.73, "c": 10.866, "alpha": 86.82, "beta": 83.51, "gamma": 64.55}, "sites": [["Ag", "2i", 0.0248, 0.6474, 0.0365], ["Ag", "2i", 0.0455, 0.9359, 0.7417], ["Ag", "2i", 0.0738, 0.5914, 0.5729], ["Ag", "2i", 0.1682, 0.8521, 0.4435], ["Ag", "2i", 0.3158, 0.0551, 0.0752], ["Ag", "2i", 0.3328, 0.7047, 0.8932], ["Ag", "2i", 0.3293, 0.0211, 0.5981], ["Sn", "2i", 0.4182, 0.3038, 0.6918], ["Te", "1a", 0, 0, 0], ["Te", "2i", 0.0018, 0.3225, 0.6927], ["Te", "2i", 0.2781, 0.1112, 0.3327], ["Te", "2i", 0.363, 0.3387, 0.9657], ["Te", "2i", 0.3949, 0.661, 0.638]], "relaxed_in": "r²SCAN+rVV10", "starting_structure": "a calculated one from the Alexandria database"}, "values": {"sites": {"Sn": {"isomer_shift_mm_per_s": 3.42, "quadrupole_splitting_mm_per_s": 0.39, "Vzz_1e21_V_per_m2": -4.46, "asymmetry": 0.6, "Vzz_axis": "at 41° to its shortest bond (to Te)"}}}, "ground_state": {"method": "r²SCAN+rVV10", "program": "dft", "energy_above_hull_meV_per_atom": 79, "magnetic_order": "none"}, "notes_on_the_results": {"notes": ["By Löwdin's projections, Sn's valence shell holds 1.88 s and 2.09 p electrons, of which the p orbital along the axis of Vzz holds 0.73 electrons, and the two across it 0.68 each on average. These counts move charge from anions to cations, so they compare only between sites with like neighbours, and to about 0.03 electron. In our tests an imbalance of under 0.2 electron followed the gradient poorly. In a few test crystals an s electron was worth about +3.6 mm/s of shift, and a p electron −0.4.", "The remaining notes are on the crystal's structure and ground state.", "Started from a learned potential's guess instead, DFT relaxes the crystal into another form, with space group P-1 and 25.48 Å³ per atom, which is 7 meV per atom lower, and which the energy above the hull doesn't count."]}, "run_times": {"this_property": ["r²SCAN+rVV10 single point with electric field gradients (25 atoms, 75 k-points): 88 s on 16 vCPUs (Intel Xeon).", "r²SCAN+rVV10 single point (25 atoms, 75 k-points): 87 s on 16 vCPUs (Intel Xeon).", "Together these used 47 vCPU-minutes."]}}